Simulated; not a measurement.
{"formula": "BaPt5Ga2", "space_group": "Immm", "property": "electric field gradients and quadrupole couplings", "method": {"name": "r²SCAN", "program": "dft", "known_error": "These runs use's own PAW data, which differ from the ground state's."}, "notes": ["The gradients are for atoms at rest. Vzz is the tensor's principal value of largest size. A coupling is the size of eQVzz/h, for the isotope's tabulated quadrupole moment Q (Stone, IAEA, INDC(NDS)-0833, 2021). A site's number counts its element's sites in the structure's order.", "Spin–orbit coupling is left out, which can move the gradients at and beside Pt. In our tests it moved some heavy elements' by next to nothing, and Bi's in Bi₂Se₃ by over half."], "caution": "Some of these results are doubtful; see the notes after them.", "structure": {"cell": {"a": 4.015, "b": 7.209, "c": 10.157}, "sites": [["Ba", "2a", 0, 0, 0], ["Pt", "2d", 0.5, 0, 0.5], ["Pt", "8l", 0, 0.1927, 0.3507], ["Ga", "4j", 0.5, 0, 0.2597]], "relaxed_in": "r²SCAN", "starting_structure": "a calculated one from the Alexandria database"}, "values": {"sites": {"Ba": {"Vzz_1e21_V_per_m2": -6.16, "asymmetry": 0.9, "isotope": "137Ba", "quadrupole_coupling_size_MHz": 35.2, "highest_NQR_line_MHz": 19.8}, "Pt1": {"Vzz_1e21_V_per_m2": -6.86, "asymmetry": 0.33, "Vzz_axis": "along a"}, "Pt2": {"Vzz_1e21_V_per_m2": 14.9, "asymmetry": 0.69, "Vzz_axis": "at 70° to its shortest bond (to Ga)"}, "Ga": {"Vzz_1e21_V_per_m2": 5.83, "asymmetry": 1.0, "isotope": "69Ga", "quadrupole_coupling_size_MHz": 24.1, "highest_NQR_line_MHz": 13.9}}}, "ground_state": {"method": "r²SCAN", "program": "dft", "energy_above_hull_meV_per_atom": 53, "magnetic_order": "none"}, "notes_on_the_results": {"notes": ["By Löwdin's projections in the DFT code, Pt1's d orbitals hold 9.02 electrons, and dxy + dx²−y² − (dxz + dyz)/2 − dz² is +0.02, with z along the axis of Vzz; Pt2's d orbitals hold 9.06 electrons, and dxy + dx²−y² − (dxz + dyz)/2 − dz² is −0.05, with z along the axis of Vzz. These counts move charge from anions to cations, so they compare only between sites with like neighbours, and to about 0.03 electron. A positive imbalance makes Vzz more positive, but uneven p orbitals, which aren't counted, often outweigh it.", "The gradient at Pt1 and Pt2 is what is left of large parts that cancel.", "At Ba and Ga, a coarser mesh of k-points may change the gradient by up to a quarter, or by 0.04 × 10²¹ V/m² where it is small.", "We haven't compared a gradient at Pt1 and Pt2 with measurement, so the known error doesn't cover it.", "Where the asymmetry is near 1, Vzz's sign and axis say little."]}, "run_times": {"this_property": ["r²SCAN single point with electric field gradients (8 atoms, 2,560 k-points): 3.6 min on 4 vCPUs (Intel Xeon).", "r²SCAN single point with electric field gradients on a coarser k-mesh as a check (8 atoms, 1,536 k-points): 53 s on 4 vCPUs (Intel Xeon).", "r²SCAN single point (8 atoms, 576 k-points): 33 s on 4 vCPUs (AMD EPYC).", "Together these used 20 vCPU-minutes."]}}